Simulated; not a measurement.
{"step": "Al(CH3)3* → Al(CH3)2* + CH3*", "covered_by": "F*, 21 in the cell, or 15.0 a nm²", "face": "Al₃Ti(110)", "about": "Part of a network of reactions for the thermal atomic layer deposition of Al3Ti on itself. The slab was cut from the crystal at rev-vdW-DF2's lattice (a = 3.833, c = 8.610 Å), and is 8.1 Å thick, with its lowest 57% of atoms held and Al outermost. In rev-vdW-DF2 it had the lowest surface energy of 23 endings of 9 low-index faces that aren't polar, each in its smallest cell, at chemical potentials midway between those of the film's equilibria with its two neighbouring solids. In rev-vdW-DF2's tests of this slab with Cl, CO and an adatom, a finer k-mesh than the energies' moved an energy of adsorption by up to 0.03 eV (1.9%), a wider cell (where the site was the same) by 0.007 eV (0.5%), and more held layers by 0.07 eV (4.5%), where the percentages are of those energies' mean size.", "method": "Plane-wave PAW DFT in our DFT code. rev-vdW-DF2 made the structures and vibrations, from starts that learned potentials proposed, and r²SCAN+rVV10, optB88-vdW and RPBE are single points on those structures. optB88-vdW is close kin to rev-vdW-DF2, so their agreement shows little. RPBE has no dispersion, so it binds large fragments too weakly, to the slab and to each other. A star marks what is adsorbed. Energies are electronic, with no zero-point energy unless they say so. PET-MAD ran with D3 dispersion. The slab is Al66Ti18, with its lowest 48 atoms held, in a cell of 1.40 nm² by 27.5 Å, with a dipole correction. Its k-mesh is 2×2 shifted for structures and 3×3 shifted for energies, which are extrapolated from a Gaussian smearing of 0.2 eV. Each energy had a search for lower electronic states. rev-vdW-DF2's also tested for a magnet, and the other methods have spin only where it found one. In a bond or a structure the slab's atoms are marked (s) and the layer's (l), and z is from the slab's highest atom under the layer alone. Atoms count as bonded within 1.22 times the sum of their covalent radii plus 0.1 Å, and hollows of different stacking aren't told apart. Wavenumbers are with the slab held still, so by the reduced mass the stretch of a bond to one of its atoms is too low, by up to about half where that atom is much the lighter. The layer is held still too, so the stretch of a heavy atom's bond to one of its light atoms can be several times too low. The layer's copies are spectators, and whatever the equation names is added to them. Every structure has that same count, which stay whole on the slab but are arranged anew, and its energy is taken against the layer alone, as its own search arranged it, which needn't be the lowest way. What is added can squeeze the spectators into the rest of a small cell, which can cost more than on a wide face at this coverage. Only a metal atom that is added, bare or in a complex, may bond to spectators, and not if one of its ligands is their like. Any other bond to one counts as another species, and so as another step. Whether such a layer would form, or last at a process's temperature, isn't tested here. Each reactant and product is at its lowest found, in a cell of its own with the whole layer. But Al(CH3)3* was sought by landing the free molecule, so a lower form may lie behind a barrier. A path may pass through such a form, and the values still count from the given one.", "the_layer_alone_in_rev-vdW-DF2": {"copies_by_their_bonds": {"F to 2 Al": 16, "F to 1 Al and 1 Ti": 4, "F to 2 Al and 1 Ti": 1}, "it_rebuilds_the_face": "It moves atoms of the slab by up to about 1.3 Å."}, "search": "The learned potential PET-MAD began 18 scans and 40 guesses with the bonds half made, tried tops in 64 further arrangements of the spectators, and refined the lowest. DFT tried 1 of its lowest paths, and a lower one may exist. Moves between sites, of the spectators too, are taken to be faster than the step.", "known_errors": ["Against 15 barriers of small molecules on Ru, Rh, Ir and NiAl, derived from measurements (three are those of functionals that match molecular beams, one of them RPBE), the mean absolute error was 0.41 eV (46% of the mean size) in rev-vdW-DF2, 0.50 (55%) in r²SCAN+rVV10, 0.35 (39%) in optB88-vdW and 0.16 (18%) in RPBE. On average rev-vdW-DF2 put the 7 from the gas 0.56 eV (77%) too low, the 5 splittings on the surface 0.29 eV (31%) too low and the 3 recombinations 0.28 eV (22%) too high. In rev-vdW-DF2, 29 differences between them of over 0.2 eV (0.87 on average) were 58% off, and 86% had the right sign. So rev-vdW-DF2 missed our pass mark (0.2 eV and 25%, with differences under 50% off and 85% right in sign). RPBE met it. Trends between faces are barely tested. No measured case had a halogen, a precursor or a large ligand, or was on Mo or a silicide.", "In all 26 whole reactions that were checked against tabulated enthalpies (of metal halides, carbonyls and RuO₄), all four methods put the way from the gaseous precursor to the film too far uphill, by a mean 1.6 to 1.9 eV a molecule (47% to 57% of the mean size). Their spread doesn't show this error, and how it's shared among the steps is unknown.", "That check is of clean faces. Among spectators only two values were checked, water's binding among O on Ru and CO's barrier to burning among O on Rh (with 0.44 of a layer, against the measured 0.5), and the mean absolute error was 0.18 eV (20% of the mean size) in rev-vdW-DF2, 0.33 (37%) in r²SCAN+rVV10, 0.18 (21%) in optB88-vdW and 0.27 (30%) in RPBE. These are too few for a pass.", "A lower arrangement may exist. A fragment that is no step's reactant has seldom had such a start.", "Of 161 random states and tops on covered faces, a search twice as long from another seed found one lower by over 0.1 eV for 29 (18%), by 1.12 eV at most, and only a higher one for 25. It found one for 1 of the 2 that had none.", "In 14 random cases with no spin in the narrower cells, VASP's r²SCAN+rVV10 gave the saddles' heights over their two ends within 0.008 eV of this program's on average (1.0% of their mean size), and 0.04 eV at worst."], "outcome": "The top is a saddle that was converged on DFT's forces, with a negative curvature along its mode. DFT relaxations from its two sides gave the structures before and after it. Those could stop at 0.05 eV/Å, so either may be a shelf and no true minimum. The saddle's mode hardly changes the reacting Al–C distance, so it's mainly another motion, such as a turn, a slide or an approach to the slab.", "top_above_the_reactants_eV": {"covered": {"rev-vdW-DF2": 0.61, "r²SCAN+rVV10": 0.62, "optB88-vdW": 0.57, "RPBE": 1.0, "range": "0.43 eV, 61% of their mean size (0.05 eV without RPBE)"}}, "top_above_the_free_molecule_eV": {"covered": {"rev-vdW-DF2": -0.13, "r²SCAN+rVV10": -0.31, "optB88-vdW": -0.3, "RPBE": 0.7, "range": "1.01 eV, 281% of their mean size (0.18 eV without RPBE)", "signs": "differ, but only by RPBE's"}}, "top_above_the_products_eV": {"covered": {"rev-vdW-DF2": 2.19, "r²SCAN+rVV10": 2.26, "optB88-vdW": 2.25, "RPBE": 2.4, "range": "0.21 eV, 9% of their mean size (0.07 eV without RPBE)"}}, "reaction_energy_eV": {"covered": {"rev-vdW-DF2": -1.58, "r²SCAN+rVV10": -1.64, "optB88-vdW": -1.68, "RPBE": -1.39, "range": "0.29 eV, 18% of their mean size (0.10 eV without RPBE)", "signs": "agree"}}, "rates": {"about": "By transition-state theory, at kT/h over the highest in free energy of the top and the two sides, with no tunnelling, diffusion or count of equivalent paths. Where two fragments meet, a constant is per site, and is to be multiplied by both coverages. The adsorbate's atoms vibrate harmonically on a rigid slab, with imaginary modes and those under 50 cm⁻¹ raised to that, which understates the entropy of what is loosely bound. They leave out the layer's own vibrations and the entropy of its arrangements.", "°C": [200, 300, 400], "forward": {"rev-vdW-DF2_zero_point_change_to_the_top_eV": 0.02, "rev-vdW-DF2_prefactor_over_the_top_at_300_°C_per_s": "3.1e+11", "log10_rate_constant_per_s": {"rev-vdW-DF2": [4.8, 5.9, 6.7], "r²SCAN+rVV10": [4.7, 5.9, 6.7], "optB88-vdW": [5.2, 6.3, 7.0], "RPBE": [0.6, 2.5, 3.8], "range": [4.6, 3.8, 3.2], "range_without_RPBE": [0.5, 0.4, 0.3]}}, "backward": {"rev-vdW-DF2_zero_point_change_to_the_top_eV": -0.05, "rev-vdW-DF2_prefactor_over_the_top_at_300_°C_per_s": "2.4e+12", "log10_rate_constant_per_s": {"rev-vdW-DF2": [-10.4, -6.4, -3.6], "r²SCAN+rVV10": [-11.2, -7.0, -4.1], "optB88-vdW": [-11.0, -6.9, -4.1], "RPBE": [-12.6, -8.3, -5.2], "range": [2.2, 1.9, 1.6], "range_without_RPBE": [0.8, 0.6, 0.5]}}, "from_the_gas": {"about": "Of an ideal gas that is trapped at every collision, and then either leaves or takes this step, on 15 sites a nm². It assumes a free way to where the path begins, which may be a ready hole in the layer, so the real chance may be orders of magnitude lower.", "collisions_per_site_and_s_at_10_Pa": [9500.0, 8600.0, 8000.0], "log10_chance_per_collision_if_the_way_in_is_free": {"rev-vdW-DF2": [-4.9, -5.0, -5.0], "r²SCAN+rVV10": [-3.0, -3.4, -3.7], "optB88-vdW": [-3.1, -3.5, -3.7], "RPBE": [-13.7, -12.2, -11.2], "range": [10.7, 8.8, 7.5], "range_without_RPBE": [1.9, 1.6, 1.3]}}}, "in_rev-vdW-DF2": {"apart": {"Al(CH3)3*": "no bond to the slab; Al to a spectator's F", "Al(CH3)2*": "no bond to the slab; Al to a spectator's F (×2)", "CH3*": "C to 1 Al"}, "along_the_path": {"before": {"eV_against_the_top_on_the_structures_mesh": -0.63, "parting_Al1–C10_Å": 1.98, "bonded": "no bond to the slab; Al to a spectator's F"}, "top": {"eV_against_the_top_on_the_structures_mesh": 0.0, "parting_Al1–C10_Å": 2.06, "bonded": "H to 1 Al; Al to a spectator's F"}, "after": {"eV_against_the_top_on_the_structures_mesh": -0.38, "parting_Al1–C10_Å": 3.1, "bonded": "C to 1 Al; Al to a spectator's F"}}, "at_the_top": {"bonds_to_the_slab_Å": {"H11–Al(s)": [1.98]}, "own_bonds_Å": {"Al1–C2": 1.97, "Al1–C6": 1.97, "Al1–C10": 2.06}, "bader_charge_e": 0.06, "bader_charges_e": {"Al1": 2.34, "C2": -0.69, "C6": -0.69, "C10": -0.64}, "work_function_eV": {"the_layer_alone": 4.83, "with_it": 5.15}, "wavenumbers_cm-1": "15 43 55 90 119 123 139 175 185 210 250 315 481 544 568 580 587 633 683 706 709 1188 1192 1246 1349 1401 1405 1410 1411 1432 2687 2915 2920 2922 2983 2985 2992 2996 2998", "to_the_nearest_spectators_Å": ["Al1–F(l) 1.95", "H11–F(l) 2.54", "H11–F(l) 2.79"], "structure_Å": "Al1 0.00 0.00 3.05; C2 -1.58 0.31 4.17; H3 -1.61 1.34 4.58; H4 -2.52 0.16 3.60; H5 -1.63 -0.37 5.03; C6 1.80 0.60 3.57; H7 1.80 1.66 3.88; H8 2.55 0.50 2.77; H9 2.18 0.03 4.44; C10 -0.10 -1.96 2.45; H11 0.28 -2.57 1.58; H12 0.54 -2.44 3.23; H13 -1.12 -2.34 2.60; Al(s) 0.12 -1.59 -0.13; F(l) -0.39 1.27 1.62; F(l) 2.77 -2.67 1.08; F(l) -1.33 -4.68 0.73"}}, "notes": ["On the clean face's lowest proposed path DFT found no saddle, as it only falls towards the products, so there is no top to compare.", "Al(CH3)3* is bound differently on the clean face (Al to 2 Al and 1 Ti; C to 1 Al (×2)), so the two faces' values are of unlike states."], "doubts": ["The barrier to getting through the layer from the gas has no estimate here, and may be what limits this step.", "Some of these results are doubtful; see the notes after them."], "notes_on_the_results": {"doubts": ["Al(CH3)3*, with the layer, moves an atom of the slab by about 1.72 Å, so it doesn't simply lie on the face as that was cut.", "In rev-vdW-DF2 3 of 5 starts of Al(CH3)3* on the clean face didn't stay as they were. The lowest of those became Al(CH3)* + 2 CH3*, 0.27 eV below the given state, which may be short-lived.", "Al(CH3)2*, with the layer, moves an atom of the slab by about 1.72 Å, so it doesn't simply lie on the face as that was cut.", "CH3*, with the layer, moves an atom of the slab by about 1.71 Å, so it doesn't simply lie on the face as that was cut.", "On a rigid slab the saddle has no imaginary mode, so its lowest one is left out of the rates.", "The top, with the layer, moves an atom of the slab by about 1.78 Å, so it doesn't simply lie on the face as that was cut."]}, "run_times": ["a search for a fragment's layers with the learned potential PET-MAD (114 atoms): 4,804 s on 16 vCPUs (AMD EPYC).", "anneals by molecular dynamics, and relaxations with a learned potential, and not DFT (105 atoms): 137 s on one shared H100.", "relaxations with a learned potential, and not DFT (105 atoms): 3 s on one shared H100.", "rev-vdW-DF2 relaxation of a slab in our DFT code, 5 runs (105 atoms): 86 to 221 s each on 16 vCPUs (AMD EPYC, Intel Xeon).", "rev-vdW-DF2 single point on a slab in our DFT code, with a search for lower electronic states, 4 runs (105 to 118 atoms): 20 to 433 s each on 16 vCPUs (AMD EPYC, Intel Xeon).", "a search for a fragment's poses with the learned potential PET-MAD (97 atoms): 842 s on 16 vCPUs (AMD EPYC).", "a search for a step's saddles with the learned potential PET-MAD, 2 runs (97 to 118 atoms): 776 to 2,668 s each on 16 vCPUs (AMD EPYC, Intel Xeon).", "a search for a fragment's poses among spectators with the learned potential PET-MAD (118 atoms): 1,246 s on 16 vCPUs (AMD EPYC).", "rev-vdW-DF2 search for a saddle and its ends in our DFT code, with the learned potential PET-MAD choosing the steps (118 atoms): 539 s on 16 vCPUs (AMD EPYC).", "r²SCAN+rVV10 single point on a slab in our DFT code, with a search for lower electronic states, 2 runs (105 to 118 atoms): 124 to 246 s each on 16 vCPUs (AMD EPYC, Intel Xeon).", "optB88-vdW single point on a slab in our DFT code, with a search for lower electronic states, 2 runs (105 to 118 atoms): 43 to 178 s each on 16 vCPUs (AMD EPYC, Intel Xeon).", "RPBE single point on a slab in our DFT code, with a search for lower electronic states, 2 runs (105 to 118 atoms): 46 to 55 s each on 16 vCPUs (AMD EPYC, Intel Xeon).", "rev-vdW-DF2 force constants of an adsorbate by finite differences in our DFT code, 3 runs (118 atoms): 610 to 895 s each on 16 vCPUs (AMD EPYC, Intel Xeon)."]}